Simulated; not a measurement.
{"formula": "In3GaAs4", "space_group": "P-43m", "property": "vacancy", "of": {"defect": "Ga vacancy", "ends_as": "As on Ga's site beside a vacancy of As", "charge": 0}, "method": {"name": "r²SCAN+rVV10 supercell, relaxed in a fixed cell", "program": "dft", "known_error": "In 25 pure metals the vacancy's energy was 0.3 eV from the measured one on average and up to 1.1 eV off, and five vacancies other than O's in compounds with a gap were 0.2 to 1.1 eV too low; no alloy or metallic compound was checked, and of magnetic compounds only two oxides, whose O vacancies were 0.3 and 0.9 eV too high."}, "notes": ["It is in a supercell of 64 atoms that repeats every 11.9 Å.", "In the compound the chemical potential of Ga is at most its element's, and wherever it is lower, the vacancy costs less by as much.", "This functional tends to spread electrons that may really be localised, with a distortion and a deep level, and no starting structure was made to localise a single one.", "Only the neutral defect was calculated, though in a crystal with a gap a charged one may cost less."], "caution": "Some of these results are doubtful; see the notes after them.", "structure": {"cell": {"a": 5.973}, "sites": [["In", "3c", 0, 0.5, 0.5], ["Ga", "1a", 0, 0, 0], ["As", "4e", 0.2395, 0.2395, 0.2395]], "relaxed_in": "r²SCAN+rVV10", "starting_structure": "an ordered model of a disordered alloy, made by putting other elements into a structure from the Materials Project or the Crystallography Open Database and relaxing it with the learned potential PET-OMat"}, "values": {"formation_energy_with_its_atom_put_in_its_element_eV": 3.05, "the_same_with_no_atom_moved_eV": 3.94, "element_as": "α-Ga (space group Cmce)", "change_of_net_moment_muB": null}, "ground_state": {"method": "r²SCAN+rVV10", "program": "dft", "energy_above_hull_meV_per_atom": 15, "magnetic_order": "none"}, "notes_on_the_results": {"notes": ["Relaxing moves the nearest atoms: 4 As by 0.01 to 2.39 Å inwards. One As atom moves into the empty site and leaves its own, so the defect is an antisite beside a vacancy of As. The distances that shorten by 0.4 Å or more, to under 3.6 Å, are 3 As–As from 4.05 to 2.50 Å and 3 In–In from 4.22 to 3.39 Å.", "It has no moment in this cell, where both spins share an odd number of electrons equally, though a lone vacancy would have at least one unpaired. The crystal's gap in r²SCAN+rVV10 is 0.26 eV, and the vacancy leaves 1.0 electrons in the conduction band or near it. Electrons or holes crowd the band of so small a cell, and an estimate of that, 0.46 eV, has been taken off the energy. Even so, the vacancy's energy can lie 0.5 eV from a lone one's.", "A learned potential (PET-OMat) gave DFT its first guess, and found no other low minimum by pushing the atoms around this vacancy. Two further starting structures for DFT had a new bond between two of the vacancy's anions, or one anion moved into the empty site. One of the second kind gave the lowest form. Such a search can miss a still lower form. Also relaxed: the same site from its first guess, 0.52 eV higher (its largest move is As's 0.25 Å).", "The remaining notes are on the crystal's structure and ground state.", "In r²SCAN+rVV10, a gap as narrow as this crystal's is often half the real one, or less."]}, "run_times": {"this_property": ["The learned potential PET-OMat, relaxations of a supercell with a vacancy (63 atoms, 1 defect position): 22 s on 16 vCPUs (Intel Xeon).", "r²SCAN+rVV10 relaxation in a fixed cell, 4 runs (2×2×2 k-mesh): from 44 s (63 atoms, 5 steps) to 2.2 min (64 atoms, 6 steps) on 16 vCPUs, summing to 6.1 min.", "r²SCAN+rVV10 single point, 9 runs (63 atoms): from 28 s (2×2×2 k-mesh) to 5.6 min (32 k-points) on 16 vCPUs, summing to 18 min.", "r²SCAN+rVV10 single point, 3 runs: from 9 s (8 atoms, 4×4×4 k-mesh) to 9.2 min (63 atoms, 2×2×2 k-mesh, spin-polarised) on 4 vCPUs, summing to 13 min.", "Together these used 7.3 vCPU-hours.", "Its runs, timed or not, include those on the perfect crystal, but not any shared ones behind its element's energy."]}}